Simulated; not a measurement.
{"formula": "TeSe2", "space_group": "R-3m", "property": "point defect", "of": {"defect": "interstitial Li"}, "method": {"name": "HSE06 supercell at one k-point, with the atoms held where r²SCAN+rVV10 left them after a search in PBEsol, and corrected for its size", "program": "VASP 6.6.1, with our DFT code for the band gap and the permittivities, and pydefect 0.10.1 for the correction", "known_error": "This sort of defect wasn't checked systematically, but donors' levels deeper than 0.1 eV were 0.3 eV from measured ones on average, and anion vacancies' 0.5 eV."}, "notes": ["Charges from +1 to −1 were calculated, in a supercell of 48 atoms whose images lie 11.0 Å apart. There, at one mean-value k-point, away from Γ, VASP relaxed nine defect structures with PBEsol, and then, with r²SCAN+rVV10, the best at each charge that the defect held. A relaxation stops, often at its first step in the second functional, once it is predicted to gain under 4 meV more in the first or 8 meV in the second, and that gain is counted. One that runs out of steps may have up to 50 meV left. The size correction (after Kumagai and Oba) uses a static permittivity of 10 to 165 by axis, from our DFT code's perturbation theory with r²SCAN. That functional gives this crystal a direct gap of only 0.25 eV, so the permittivity is a rough one, from a coarse k-mesh that avoids the points of high symmetry.", "Only its likeliest places were calculated, so a lower one may have been missed. Only the nearest neighbours are listed, so longer bonds may be left out.", "A shallow level's depth isn't the hybrid's own, since the model takes its mass and permittivity from the study in r²SCAN.", "The remaining notes are on the crystal's structure and ground state.", "The ground state's two gaps alone don't show whether spin–orbit coupling has inverted the bands.", "With spin–orbit coupling a gap in r²SCAN+rVV10 is usually too narrow, unless the bands are inverted, so it needn't be nearer the real one than the gap without."], "caution": "Some of these results are doubtful; see the notes after them.", "structure": {"cell": {"a": 3.937, "c": 18.792}, "sites": [["Te", "3a", 0, 0, 0], ["Se", "6c", 0, 0, 0.2448]], "relaxed_in": "r²SCAN+rVV10", "starting_structure": "a calculated one from the Alexandria database"}, "values": {"host_band_gap_eV": 0.41, "stable_charges": [1, 0], "transition_levels": [{"charges": "+1/0", "above_valence_band_eV": 0.41, "below_conduction_band_eV": 0.0, "kind": "shallow donor"}]}, "ground_state": {"method": "r²SCAN+rVV10", "program": "our DFT code", "energy_above_hull_meV_per_atom": 19, "magnetic_order": "none"}, "notes_on_the_results": {"notes": ["VASP then ran HSE06 on two of the defect's structures and on the perfect cell, with the atoms held. Those are the states that were stable in r²SCAN or might become so, and the hybrid hasn't tested any other charge. The valence-band top is the perfect cell's highest level, moved by r²SCAN's step from its k-point to the true top, and the gap of 0.4 eV is HSE06's by our DFT code. These values leave out spin–orbit coupling, which narrows the ground state's gap by 0.12 eV.", "As the Fermi level rises through the gap, the defect's charge goes from +1 to 0. (+1/0) is shallow: no deeper state of its electron was found, and a hydrogen-like model with a calculated band mass of 0.12 free-electron masses binds it by under 0.01 eV. No negative state was found to be stable in the gap.", "Counting from the valence-band top, the study from r²SCAN+rVV10's energies, in the same gap, has (+1/0) shallow, under 0.01 eV from the conduction-band bottom by a hydrogen-like model.", "At a charge of +1, it has 6 Se at 2.70 to 2.75 Å.", "In HSE06 some of the charge is in a band at a charge of 0, so that state is left out.", "These further numbers aren't settled. A state at a charge of 0 isn't counted, since some of the charge is in a band. If it is counted, then by HSE06's own states, at +1 and 0, (+1/0) lies 0.76 eV inside the conduction band. The energy of so spread an electron depends on the cell. At its one k-point, the perfect crystal's lowest empty level lies 0.90 eV above the conduction-band bottom, and the electron gains up to 0.10 eV by exchange with itself.", "The remaining notes are on the crystal's structure and ground state.", "The crystal lies 19 meV per atom above another structure of this formula, one from the Materials Project in space group C2, whose strongest bonds, judged by their lengths, form chains.", "In r²SCAN+rVV10, a gap as narrow as this crystal's is often half the real one, or less."]}, "run_times": {"this_property": ["Our DFT code, r²SCAN single point, 2 runs (3 atoms): 6 s (108 k-points) and 6 s (500 k-points) on 4 vCPUs (AMD EPYC).", "Our DFT code, r²SCAN single point with band energies, 5 runs (3 atoms, 256 k-points): from 5 s (bands at 15 k-points) to 9 s (bands at 156 k-points) on 4 vCPUs (AMD EPYC), summing to 31 s.", "Our DFT code, HSE06 single point with band energies, 2 runs (3 atoms, 196 k-points, bands at 3 k-points): 26 to 27 s each on 16 vCPUs (AMD EPYC).", "Our DFT code, r²SCAN DFPT permittivity and Born charges with their ground state (3 atoms, 108 k-points): 91 s on 4 vCPUs (AMD EPYC).", "Our DFT code, r²SCAN DFPT Γ-point phonons with their ground state (3 atoms, 108 k-points): 2.6 min on 4 vCPUs (AMD EPYC).", "pydefect, finite-size charge corrections, 11 runs: 2 to 4 s each on 4 vCPUs, summing to 35 s.", "Its runs, timed or not, include those on the perfect crystal, and the semilocal search for the defect's structures."]}}